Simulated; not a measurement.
{"formula": "La3YTe6", "space_group": "R-3", "property": "Bader charges", "method": {"name": "r²SCAN+rVV10, with Bader's analysis of the density", "program": "our DFT code", "known_error": "In our tests on over 100 crystals, our DFT code's and VASP's mean charges of an element differed by 0.01 e in the median, and by about 0.3 e at most, in perchlorates, where our DFT code's match a calculation with all the electrons."}, "notes": ["Sites are numbered by element in the order of the structure's list, and are given only where an element's atoms differ by 0.05 e or more.", "A Bader charge is not an oxidation state: in a salt it's usually smaller, and in an alloy it also counts how the atoms share the space.", "Our own script averages the atoms' charges, and gives any maximum of the density on a bond between two like atoms of a non-metal or metalloid to those atoms.", "The values leave out spin–orbit coupling.", "The remaining notes are on the crystal's structure and ground state.", "The gap in r²SCAN+rVV10 is typically 20 to 30% too narrow, by our tests.", "With spin–orbit coupling a gap in r²SCAN+rVV10 is usually too narrow, so it needn't be nearer the real one than the gap without."], "caution": "The crystal's structure or ground state is in some doubt; see the notes after the results.", "values": {"mean_charges_e": {"La": 1.74, "Y": 1.84, "Te": -1.18}, "charges_of_unlike_sites_e": {"Te1": -1.21, "Te2": -1.15}, "mean_basin_volumes_Å3": {"La": 24.4, "Y": 16.2, "Te": 46.8}}, "structure": {"cell": {"a": 14.026, "c": 13.033}, "sites": [["La", "18f", 0.0481, 0.4393, 0.318], ["Y", "3a", 0, 0, 0], ["Y", "3b", 0, 0, 0.5], ["Te", "18f", 0.0349, 0.2066, 0.3878], ["Te", "18f", 0.0504, 0.2038, 0.8812]], "relaxed_in": "r²SCAN+rVV10", "starting_structure": "a calculated one from the Alexandria database"}, "ground_state": {"method": "r²SCAN+rVV10", "program": "our DFT code", "energy_above_hull_meV_per_atom": 103, "magnetic_order": "none"}, "notes_on_the_results": {"notes": ["The remaining notes are on the crystal's structure and ground state.", "The crystal lies 103 meV per atom above another structure of this formula, one built by analogy with a form of La₃LuSe₆, in space group Pnnm.", "The ground state's band edges weren't searched for again with spin–orbit coupling, so its gap with that may be too wide."]}, "run_times": {"this_property": ["Our DFT code, r²SCAN+rVV10 single point with Bader charges (20 atoms, 4×4×4 k-mesh): 40 s on 16 vCPUs (Intel Xeon)."]}}